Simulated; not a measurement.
{"formula": "LaRh2AsP", "space_group": "P4/nmm", "property": "Bader charges", "method": {"name": "r²SCAN, with Bader's analysis of the density", "program": "our DFT code", "known_error": "In our tests on over 100 crystals, our DFT code's and VASP's mean charges of an element differed by 0.01 e in the median, and by about 0.3 e at most, in perchlorates, where our DFT code's match a calculation with all the electrons."}, "notes": ["Sites are numbered by element in the order of the structure's list, and are given only where an element's atoms differ by 0.05 e or more.", "A Bader charge is not an oxidation state: in a salt it's usually smaller, and in an alloy it also counts how the atoms share the space.", "Our own script averages the atoms' charges, and gives any maximum of the density on a bond between two like atoms of a non-metal or metalloid to those atoms.", "Electrons between the atoms, as in an electride, count as an atom's unless the density has a maximum there."], "caution": "The crystal's structure or ground state is in some doubt; see the notes after the results.", "structure": {"origin_choice": 2, "cell": {"a": 4.262, "c": 9.771}, "sites": [["La", "2c", 0.25, 0.25, 0.2501], ["Rh", "2a", 0.75, 0.25, 0], ["Rh", "2c", 0.25, 0.25, 0.6291], ["As", "2b", 0.75, 0.25, 0.5], ["P", "2c", 0.25, 0.25, 0.8707]], "relaxed_in": "r²SCAN", "starting_structure": "a calculated one from the Open Quantum Materials Database"}, "values": {"mean_charges_e": {"La": 1.59, "Rh": -0.43, "As": -0.22, "P": -0.51}, "charges_of_unlike_sites_e": {"Rh1": -0.3, "Rh2": -0.56}, "mean_basin_volumes_Å3": {"La": 20.0, "Rh": 17.6, "As": 16.8, "P": 16.7}}, "ground_state": {"method": "r²SCAN", "program": "our DFT code", "energy_above_hull_meV_per_atom": 116, "magnetic_order": "ferromagnetic", "kind_of_order_is_decided_in_this_method": false}, "notes_on_the_results": {"notes": ["The remaining notes are on the crystal's structure and ground state.", "The magnetic order is undecided, since the lowest states are too close to rank with confidence. DFT often gives a metal weak moments that the real one lacks, so this one's may not be real.", "The ground state leaves out spin–orbit coupling, which is strong on Rh, and can change or remove the moments, and with them the order and any gap."]}, "run_times": {"this_property": ["Our DFT code, r²SCAN single point with Bader charges (10 atoms, 512 k-points, spin-polarised): 33 s on 16 vCPUs (AMD EPYC)."]}}